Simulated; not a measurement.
{"formula": "Ga2Si2O7", "space_group": "P2_1/c", "property": "thermal expansion", "method": {"name": "the quasi-harmonic approximation to first order (Grüneisen's relation), by finite displacements in r²SCAN", "program": "The DFT code for the forces and stresses, with our own scripts for the phonons and their sums", "known_error": "In our test of r²SCAN on 31 insulators without moments, mostly simple and all bonded in three dimensions, which left out unsettled results, the mean coefficient near 300 K was typically 9% from the measured one, and nine in ten were within 20%."}, "notes": ["Wavevectors q are in the reciprocal axes of the conventional cell.", "The remaining notes are on the crystal's structure and ground state.", "The gap in r²SCAN is typically 20 to 30% too narrow, by our tests."], "caution": "The crystal's structure or ground state is in some doubt; see the notes after the results.", "values": {"mean_linear_expansion_at_300_K_1e-6_per_K": null}, "structure": {"cell": {"a": 4.74, "b": 9.414, "c": 5.525, "beta": 102.31}, "sites": [["Ga", "4e", 0.3486, 0.1823, 0.6462], ["Si", "4e", 0.152, 0.6014, 0.3321], ["O", "2a", 0, 0, 0], ["O", "4e", 0.1029, 0.2091, 0.3102], ["O", "4e", 0.2991, 0.5085, 0.1506], ["O", "4e", 0.4044, 0.7018, 0.502]], "relaxed_in": "r²SCAN", "starting_structure": "a calculated one from the Alexandria database"}, "ground_state": {"method": "r²SCAN", "program": "dft", "energy_above_hull_meV_per_atom": 32, "magnetic_order": "none"}, "notes_on_the_results": {"notes": ["The expansion isn't settled, since its modes vary so much over the zone that these wavevectors don't stand for them, to judge by the learned potentials PET-OMAD and PET-MAD, on structures that the potentials relaxed and DFT didn't. The numbers that follow may be far off, and aren't counted as results. The phonons are frozen waves at 4 special wavevectors, in supercells of up to 44 atoms, with the crystal pulled and pushed by up to 0.8%. As a check, a set that samples the zone more coarsely (2 special wavevectors, in supercells of up to 44 atoms) gives a mean coefficient of 3.3 × 10⁻⁶/K and a mean Grüneisen parameter of 0.48, both at 300 K. In one direction the two sets' coefficients differ by up to 0.5 × 10⁻⁶/K. Both sets were chosen from the lattice alone, since none of the learned potentials could guide the choice.", "At 300 K the mean linear coefficient is 3.4 × 10⁻⁶/K: −1.0 along a, 1.1 along b and 8.7 along c. The mean coefficient is 0.8 at 100 K, 2.3 at 200 K, 4.1 at 400 K, 4.5 at 500 K, 5.0 at 700 K, 5.4 at 1000 K and 5.5 at 1300 K, and averages 4.8 from 300 to 1000 K. The modes and the stiffness are kept as at 0 K, so above 300 K a real crystal's coefficient usually rises further than these do.", "At 300 K the coefficient is the mean Grüneisen parameter, 0.49, times the heat capacity, 2.47 J/(K cm³), over three times the bulk modulus, 118.9 GPa by Reuss's bound, all at the volume that zero-point motion gives at 0 K. The first two multiply to the thermal pressure coefficient, by which the pressure rises at fixed volume: 1.21 MPa/K. The full quasi-harmonic approximation, which lets the crystal soften as it swells and here, as a simplification, takes each frequency as a straight line in the strain, gives 3.5 × 10⁻⁶/K, and in insulators tends to overshoot.", "The lowest third of the modes, at 181 cm⁻¹ on average and with 47% of their kinetic energy on O, have a Grüneisen parameter of 0.31, and add 1.0 × 10⁻⁶/K to the mean coefficient. For the middle third (422 cm⁻¹, 75% on O) those are 0.65 and 1.6, and for the highest (848 cm⁻¹, 70% on O) 0.67 and 0.7. In the coarser set of wavevectors the parameters differ from these by up to 0.02, and the frequencies by up to 1%. Modes with a negative Grüneisen parameter cancel 11% of what the rest adds. In the coarser set that share is 12%.", "In so low a symmetry the expansion's principal directions needn't be the cell's axes. The three principal coefficients are −1.4, 1.1 and 10.6 × 10⁻⁶/K at 300 K. The lowest lies at 11° to a, 90° to b and 67° to c, and the highest at 79° to a, 90° to b and 23° to c. At that rate β changes by −0.37° for each 1000 K.", "Zero-point motion changes the static crystal's volume by +0.68%, and warming to 300 K by a further +0.14%, which makes 11.04 Å³ per atom. That takes the bulk modulus from the static crystal's 121.7 GPa to 118.1. The heat capacity at 300 K is 16.4 J/(K·mol of atoms) at constant volume, and 16.4 at constant pressure.", "The calculated modes' frequencies follow, in cm⁻¹ at the volume of 0 K, with each one's Grüneisen parameter under an even pressure in brackets. At q = (0, 1/2, 0), which stands for 25.0% of the zone: 2 × 68 (−0.48), 2 × 74 (−0.72), 2 × 128 (0.50), 2 × 137 (−0.71), 2 × 153 (0.68), 2 × 179 (−0.61), 2 × 197 (0.23), 2 × 202 (0.59), 2 × 221 (0.34), 2 × 248 (1.14), 2 × 276 (0.50), 2 × 307 (0.80), 2 × 325 (0.74), 2 × 350 (0.89), 2 × 378 (0.56), 2 × 390 (1.12), 2 × 426 (0.59), 2 × 449 (0.31), 2 × 464 (0.69), 2 × 494 (0.56), 2 × 522 (0.16), 2 × 548 (0.63), 2 × 570 (0.48), 2 × 616 (0.98), 2 × 619 (0.69), 2 × 701 (0.41), 2 × 831 (1.09), 2 × 886 (0.68), 2 × 919 (0.99), 2 × 948 (0.77), 2 × 1022 (0.35), 2 × 1074 (0.27), 2 × 1194 (0.77). At q = (0, 1/2, 1/2), which stands for 25.0% of the zone: 2 × 120 (0.09), 2 × 127 (−0.07), 2 × 137 (0.80), 2 × 145 (0.82), 2 × 152 (0.57), 2 × 187 (1.07), 2 × 191 (0.50), 2 × 222 (0.77), 2 × 244 (0.22), 2 × 250 (0.84), 2 × 280 (0.70), 2 × 304 (0.83), 2 × 308 (0.43), 2 × 322 (0.63), 2 × 380 (0.49), 2 × 382 (0.45), 2 × 435 (0.83), 2 × 452 (0.41), 2 × 477 (0.13), 2 × 507 (0.59), 2 × 526 (0.85), 2 × 536 (0.47), 2 × 560 (0.59), 2 × 583 (0.72), 2 × 642 (0.58), 2 × 720 (0.54), 2 × 839 (0.98), 2 × 861 (0.98), 2 × 926 (0.84), 2 × 948 (0.77), 2 × 1034 (0.21), 2 × 1043 (0.40), 2 × 1183 (0.83). At q = (1/2, 1/2, 0), which stands for 25.0% of the zone: 2 × 101 (0.17), 2 × 127 (−0.40), 2 × 142 (0.58), 2 × 149 (−0.12), 2 × 164 (0.76), 2 × 179 (1.37), 2 × 194 (0.15), 2 × 212 (0.66), 2 × 247 (0.73), 2 × 256 (0.61), 2 × 276 (0.87), 2 × 314 (1.03), 2 × 317 (0.73), 2 × 321 (0.53), 2 × 350 (0.42), 2 × 372 (0.63), 2 × 428 (0.37), 2 × 456 (0.78), 2 × 493 (0.42), 2 × 506 (0.55), 2 × 523 (0.36), 2 × 552 (0.74), 2 × 557 (0.75), 2 × 583 (0.55), 2 × 622 (0.67), 2 × 713 (0.41), 2 × 824 (1.11), 2 × 852 (0.81), 2 × 940 (0.83), 2 × 962 (0.76), 2 × 1019 (0.18), 2 × 1061 (0.44), 2 × 1176 (0.83). At q = (1/2, 1/2, 1/2), which stands for 25.0% of the zone: 2 × 119 (−0.89), 2 × 120 (−0.56), 2 × 124 (−0.13), 2 × 145 (0.61), 2 × 156 (−0.57), 2 × 175 (0.01), 2 × 197 (0.54), 2 × 207 (0.91), 2 × 232 (0.06), 2 × 239 (0.59), 2 × 267 (0.43), 2 × 305 (0.73), 2 × 330 (1.01), 2 × 330 (1.36), 2 × 364 (0.75), 2 × 390 (0.84), 2 × 445 (0.87), 2 × 455 (0.41), 2 × 488 (0.55), 2 × 493 (0.48), 2 × 534 (0.60), 2 × 540 (0.92), 2 × 552 (0.57), 2 × 580 (0.57), 2 × 631 (0.47), 2 × 718 (0.48), 2 × 832 (0.89), 2 × 849 (0.92), 2 × 938 (0.90), 2 × 959 (0.81), 2 × 999 (0.20), 2 × 1060 (0.32), 2 × 1177 (0.82).", "In DFT the crystal has no imaginary mode at the wavevectors that were calculated for these numbers, at the volume that it has at rest. It is stable throughout the zone in the learned potentials PET-OMAD, PET-MAD and PET-OMat, on structures that the potentials relaxed and DFT didn't. Left out are defects, melting and other changes of phase, and any anharmonicity beyond the modes' shift with strain.", "A separate calculation of its harmonic spectrum, by frozen waves, found no imaginary mode at its own wavevectors.", "The remaining notes are on the crystal's structure and ground state.", "Learned potentials relaxed some other structures of this formula and put them higher, and DFT didn't calculate them, so one may still be lower."]}, "run_times": {"this_property": ["The learned potential PET-OMAD, relaxation, and quasi-harmonic phonons in supercells (22-atom unit cell): 2.5 min on 16 vCPUs (AMD EPYC).", "The learned potential PET-MAD, relaxation, and quasi-harmonic phonons in supercells (22-atom unit cell): 4.1 min on 16 vCPUs (AMD EPYC).", "The learned potential PET-OMat, relaxation, and quasi-harmonic phonons in supercells (22-atom unit cell): 2.3 min on 16 vCPUs (AMD EPYC).", "r²SCAN single point, 62 runs (22 atoms, 100 k-points): 22 to 46 s each on 4 vCPUs (Intel Xeon), summing to 31 min.", "r²SCAN single point, 560 runs (44 atoms): from 8 s (24 k-points) to 51 s (36 k-points) on 16 vCPUs, summing to 3.7 h.", "Together these used 64 vCPU-hours."]}}